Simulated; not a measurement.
{"title": "The residual resistivity of Al3Nb (D022) with vacancies on sites of Nb, 3.1 for each 100 of all its sites, which is 12% of its Nb sites", "composition, at.%": {"Al": 77.4, "Nb": 22.6}, "the perfect crystal": "Al3Nb (D022), I4/mmm (139)", "series": ["The residual resistivity of Al3Nb (D022) with vacancies on sites of Nb", "The residual resistivity of Al3Nb (D022) with defects, about 3 for each 100 of all the crystal's sites", "The residual resistivity of aluminides with vacancies on sites of the other element, about 3 for each 100 of all the crystal's sites"], "method": "The Kubo–Greenwood formula, summed by our own script on the levels and velocities of plane-wave PAW DFT in VASP 6.6.1, in r²SCAN, PBEsol and LDA, all on structures that PBEsol relaxed at 400 eV on 2×2×2 k-points. Each method has one self-consistent run on each cell, on 8 other inequivalent k-points, at 400 eV, with a Gaussian smearing of 0.1 eV and the PBE PAW datasets Al and Nb_pv. The runs have no spin, and no moments were tried. A periodic cell conducts perfectly by itself, so each one's conductivity, as a mean over directions, was summed with an added scattering rate η of 0.1 to 0.5 eV (a Lorentzian's half width), and fitted to 1/(ρ + aη) + cη. The result is the cells' mean ρ, and the extrapolation is our own. The atoms are at rest, so it leaves out phonons, as well as grain boundaries, surfaces, spin–orbit coupling and localisation beyond the cell.", "structures found by": "Three supercells of different shapes each had 144 Al and 48 Nb sites. In each, 6 random Nb atoms were taken out. Each cell was shaken and relaxed on the learned potential PET-MAD, and PBEsol then relaxed its atoms and its cell. The disorder is frozen in, and wasn't annealed. We didn't calculate whether the crystal would hold so much, or would hold it in this form, so a real film may instead have other defects, clusters or a second phase.", "our tests": "We compared about 680 of our results with about 3 defects for each 100 sites, in PBEsol, with the dilute limit by another method and program, which they needn't match exactly. In hosts with ample carriers, about 530 defects with no spin gave a median of 0.99 times that limit, with four fifths between 0.78 and 1.22 times, and all between 0.3 and 2.5. Another 70 weak scatterers, whose limit is under 5 µΩ·cm, gave 0.8 to 2.3 times, and 34 that were run with spin 0.2 to 1.9. In semimetals and other hosts with few carriers, 46 gave 0.1 to 3.3 times. That leaves out the cases that we call unresolved and ten whose guests lay in another place, and no larger amount was compared. The functionals share these errors, so their spread is no bound on them.", "lab check": "This method narrowly passed its lab check on crystals. r²SCAN (or PBEsol, for three with moments) was off by a factor of 1.32 on average, where our limit for passing is 1.35, against the measured residual resistivities of 21 crystals with 2 to 26% of vacancies or solutes. It gave 0.6 to 1.3 times the measured value, but 3.5 times for one nitride whose perfect crystal is unstable. It put in the right order all ten pairs that differ only in amount, and whose measured values differ by over 20%. None had interstitials or exchanged atoms, and none was of NiAl, TiN, Ru, Mo, Rh or Ir.", "doubts": ["Some of these results are doubtful; see the notes after them."], "results": {"r²SCAN": {"the residual resistivity, in µΩ·cm": 452, "the same from each cell alone, µΩ·cm": [433, 465, 456], "the same from η of 0.2 to 0.6 eV, µΩ·cm": 487, "the same for the perfect crystal, which should give zero, µΩ·cm": 36.5, "states at the Fermi level, per eV and atom": 0.17, "the perfect crystal's states there": 0.14}, "PBEsol": {"the residual resistivity, in µΩ·cm": 451, "the same from each cell alone, µΩ·cm": [440, 473, 440], "the same from η of 0.2 to 0.6 eV, µΩ·cm": 476, "the same for the perfect crystal, which should give zero, µΩ·cm": 58.0, "states at the Fermi level, per eV and atom": 0.19, "the perfect crystal's states there": 0.15}, "LDA": {"the residual resistivity, in µΩ·cm": 452, "the same from each cell alone, µΩ·cm": [443, 477, 437], "the same from η of 0.2 to 0.6 eV, µΩ·cm": 476, "the same for the perfect crystal, which should give zero, µΩ·cm": 56.7, "states at the Fermi level, per eV and atom": 0.19, "the perfect crystal's states there": 0.15}}, "the methods' range, as % of their mean": 0, "the resistivity over the number of defects for each 100 of all the sites, µΩ·cm": {"r²SCAN": 140, "PBEsol": 140, "LDA": 140}, "each element's rough share of the states at the Fermi level within the atoms' spheres, in r²SCAN, %": {"Al": 23, "Nb": 77}, "the relaxed cells, in PBEsol": {"density, g/cm³": 4.31, "the perfect crystal's density, g/cm³": 4.6, "swelling over the perfect crystal with as many sites, % by volume (unsure by 0.5 points or more)": -0.4, "the largest principal strain of any cell against the perfect crystal, at equal volumes, % (unsure by up to 2 points)": 0.3, "rms move of the atoms from their sites, Å": 0.06, "shortest and typical distance from an atom of the first element to the nearest of the second, Å": {"Nb–Nb": [3.77, 3.8], "Nb–Al": [2.68, 2.7], "Al–Al": [2.66, 2.69]}}, "the first cell": {"vectors, Å": [[-7.635, 7.636, -8.576], [3.819, 11.448, 8.57], [11.451, 3.82, -8.572]], "atoms, Å": [["Al", 3.82, 11.45, -12.85], ["Al", -5.73, 7.64, -6.44], ["Al", 11.44, 5.73, -6.42], ["Al", -1.8, 9.66, -8.63], ["Al", 0.0, 9.55, -10.74], ["Al", -1.91, 11.46, -10.67], ["Al", -3.82, 7.63, -4.29], ["Al", -1.91, 7.64, -6.45], ["Al", -3.81, 9.54, -6.43], ["Al", 9.54, 9.55, -8.57], ["Al", 0.02, 5.72, -2.14], ["Al", -1.9, 7.62, -2.14], ["Al", 0.0, 7.63, -4.29], ["Al", 1.92, 7.65, -6.43], ["Al", 0.0, 9.52, -6.42], ["Al", 1.79, 9.66, -8.59], ["Al", 3.81, 9.54, -10.7], ["Al", 1.95, 11.46, -10.76], ["Al", 11.54, 7.73, -4.29], ["Al", 1.91, 3.79, 2.11], ["Al", 11.44, 9.54, -6.46], ["Al", 2.02, 5.83, 0.02], ["Al", 3.83, 5.7, -2.16], ["Al", 1.89, 7.63, -2.18], ["Al", 3.94, 7.51, -4.23], ["Al", 5.73, 7.65, -6.44], ["Al", 3.81, 9.53, -6.43], ["Al", 5.72, 9.54, -8.56], ["Al", 7.63, 9.55, -10.73], ["Al", 5.72, 11.46, -10.72], ["Al", -3.92, 11.55, -4.31], ["Al", -1.94, 11.44, -6.42], ["Al", 3.83, 5.74, 2.11], ["Al", 5.71, 5.73, -0.06], ["Al", 0.0, 13.35, -10.72], ["Al", 5.7, 7.63, -2.12], ["Al", 7.52, 7.52, -4.26], ["Al", 9.54, 7.64, -6.4], ["Al", 7.65, 9.54, -6.42], ["Al", 1.79, 13.25, -8.59], ["Al", 3.81, 13.37, -10.72], ["Al", 9.54, 7.63, -2.16], ["Al", -1.9, 9.55, 0.0], ["Al", 0.01, 9.54, -2.14], ["Al", -1.91, 11.44, -2.16], ["Al", 0.0, 11.44, -4.34], ["Al", 1.93, 11.45, -6.41], ["Al", -0.01, 13.37, -6.44], ["Al", 11.55, 11.35, -4.3], ["Al", 1.91, 7.63, 2.14], ["Al", 0.0, 9.53, 2.15], ["Al", 2.03, 9.42, 0.01], ["Al", 3.82, 9.57, -2.18], ["Al", 1.9, 11.45, -2.14], ["Al", 3.82, 11.45, -4.29], ["Al", 5.72, 11.45, -6.43], ["Al", 3.81, 13.37, -6.44], ["Al", 5.72, 13.36, -8.59], ["Al", 7.64, 13.36, -10.73], ["Al", 5.72, 15.25, -10.71], ["Al", 5.72, 17.17, -8.63], ["Al", -3.8, 13.35, -2.14], ["Al", 13.36, 11.48, -2.13], ["Al", 3.73, 7.54, 4.23], ["Al", -1.89, 15.28, -6.41], ["Al", 3.83, 9.57, 2.19], ["Al", 5.61, 9.43, -0.01], ["Al", 7.64, 9.53, -2.14], ["Al", 5.74, 11.45, -2.13], ["Al", 7.65, 11.45, -4.28], ["Al", 9.55, 11.46, -6.41], ["Al", 7.64, 13.36, -6.43], ["Al", -0.01, 15.29, -4.31], ["Al", 1.9, 15.27, -6.44], ["Al", 7.63, 9.55, 2.15], ["Al", 9.54, 9.53, -0.01], ["Al", 11.43, 9.54, -2.13], ["Al", 9.55, 11.45, -2.16], ["Al", -1.9, 13.35, -0.01], ["Al", 0.0, 13.36, -2.15], ["Al", -1.91, 15.27, -2.16], ["Al", 11.56, 15.37, -4.28], ["Al", 1.9, 11.42, 2.1], ["Al", -0.01, 13.36, 2.12], ["Al", 1.91, 13.36, 0.04], ["Al", 3.82, 13.36, -2.15], ["Al", 1.9, 15.27, -2.15], ["Al", 3.82, 15.27, -4.3], ["Al", 5.73, 15.27, -6.43], ["Al", 3.82, 17.18, -6.42], ["Al", 13.36, 13.36, -0.01], ["Al", 3.83, 9.54, 6.4], ["Al", 13.37, 15.25, -2.12], ["Al", 3.72, 11.56, 4.28], ["Al", 5.74, 11.44, 2.16], ["Al", 3.84, 13.36, 2.12], ["Al", 5.73, 13.36, 0.02], ["Al", 7.64, 13.36, -2.14], ["Al", 5.73, 15.27, -2.15], ["Al", 7.64, 15.27, -4.29], ["Al", 9.56, 15.26, -6.42], ["Al", 7.64, 17.18, -6.44], ["Al", -1.9, 17.18, -0.02], ["Al", 0.0, 17.18, -2.16], ["Al", 5.73, 11.45, 6.4], ["Al", 7.73, 11.56, 4.28], ["Al", 1.91, 19.06, -6.46], ["Al", 7.61, 13.37, 2.15], ["Al", 9.54, 13.35, 0.06], ["Al", 11.44, 13.36, -2.17], ["Al", 9.54, 15.27, -2.16], ["Al", 3.71, 19.19, -4.29], ["Al", 5.72, 19.08, -6.43], ["Al", 3.83, 21.01, -6.43], ["Al", 0.11, 15.16, 4.28], ["Al", 1.91, 15.28, 2.12], ["Al", -3.82, 5.72, -6.42], ["Al", 1.91, 17.18, -0.01], ["Al", 3.83, 17.18, -2.17], ["Al", 1.91, 19.07, -2.11], ["Al", 9.55, 5.74, -8.6], ["Al", 0.02, 1.91, -2.12], ["Al", -1.91, 3.84, -2.12], ["Al", -0.09, 3.71, -4.28], ["Al", 5.73, 15.27, 2.17], ["Al", 0.01, 5.73, -6.42], ["Al", 1.9, 5.73, -8.56], ["Al", 7.64, 17.19, -2.14], ["Al", 1.9, 7.64, -10.72], ["Al", 7.63, 19.1, -4.29], ["Al", 9.55, 19.09, -6.43], ["Al", 7.63, 20.99, -6.44], ["Al", 1.91, 1.91, -0.01], ["Al", 3.79, 1.94, -2.13], ["Al", 1.91, 3.83, -2.17], ["Al", 4.02, 3.83, -4.23], ["Al", 5.72, 3.83, -6.45], ["Al", 3.79, 5.72, -6.41], ["Al", 5.71, 5.74, -8.51], ["Al", 11.43, 17.18, -2.12], ["Al", 5.72, 7.65, -10.73], ["Al", 7.44, 3.85, -4.24], ["Al", 1.9, 11.46, -14.99], ["Al", 7.65, 5.73, -6.42], ["Nb", 3.82, 11.45, 8.56], ["Nb", -3.8, 7.66, -8.6], ["Nb", -1.91, 5.71, -4.29], ["Nb", 0.0, 7.65, -8.58], ["Nb", 1.88, 9.56, -12.86], ["Nb", 0.02, 3.83, 0.01], ["Nb", 1.91, 5.7, -4.28], ["Nb", 3.8, 7.65, -8.56], ["Nb", 5.73, 9.54, -12.86], ["Nb", -3.83, 11.44, -8.56], ["Nb", 7.63, 7.64, -8.58], ["Nb", 9.53, 5.72, -4.29], ["Nb", -1.92, 9.54, -4.3], ["Nb", 0.01, 7.63, 0.0], ["Nb", 1.93, 9.53, -4.28], ["Nb", 3.81, 11.45, -8.57], ["Nb", 5.72, 13.37, -12.86], ["Nb", 5.74, 9.54, -4.28], ["Nb", 7.64, 11.46, -8.57], ["Nb", 0.0, 15.27, -8.58], ["Nb", 9.54, 9.53, -4.29], ["Nb", -1.91, 13.35, -4.31], ["Nb", 0.02, 11.44, 0.0], ["Nb", 1.9, 13.37, -4.29], ["Nb", 3.8, 15.25, -8.58], ["Nb", 1.91, 9.54, 4.28], ["Nb", 3.81, 11.45, 0.0], ["Nb", 5.73, 13.36, -4.29], ["Nb", 7.63, 15.27, -8.59], ["Nb", 5.71, 9.56, 4.27], ["Nb", 7.63, 11.44, 0.01], ["Nb", 9.57, 13.36, -4.28], ["Nb", 3.82, 19.08, -8.58], ["Nb", 0.01, 15.26, 0.0], ["Nb", 1.92, 17.19, -4.29], ["Nb", 3.81, 15.26, 0.0], ["Nb", 5.72, 17.19, -4.3], ["Nb", 7.64, 19.08, -8.6], ["Nb", 5.73, 13.37, 4.28], ["Nb", 7.64, 15.27, 0.01], ["Nb", 9.55, 17.18, -4.29], ["Nb", 11.44, 15.28, 0.02]]}, "notes_on_the_results": {"doubts": ["Above about 300 µΩ·cm, localisation and the functionals' too small gaps matter, so the true value may be far higher.", "The perfect crystal should give zero, but gives 58 µΩ·cm in PBEsol and 57 µΩ·cm in LDA, as the fit can take low transitions between a crystal's own bands for scattering. This value may be too high by about as much.", "The perfect crystal has few or slow carriers, which so few k-points sample poorly, so with few or weak defects the value may be off severalfold."]}, "run_times": ["relaxations with the learned potential PET-MAD, and not DFT, 4 runs (186 to 192 atoms): 21 to 27 s each on 4 vCPUs (Intel Xeon).", "PBEsol relaxation, in VASP, 4 runs (186 to 192 atoms): 387 to 1,326 s each on 32 vCPUs (AMD EPYC).", "r²SCAN single point with optical matrix elements, in VASP, 6 runs (186 to 192 atoms): 1,126 to 1,949 s each on 32 vCPUs (AMD EPYC, Intel Xeon).", "PBEsol single point with optical matrix elements, in VASP, 6 runs (186 to 192 atoms): 609 to 1,075 s each on 32 vCPUs (AMD EPYC, Intel Xeon).", "LDA single point with optical matrix elements, in VASP, 6 runs (186 to 192 atoms): 692 to 1,432 s each on 32 vCPUs (AMD EPYC, Intel Xeon)."]}